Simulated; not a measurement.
{"series": "Displacing O, bonded to 2 Si, in SiO2 (α-quartz structure)", "what_changes": "the kick's direction (indexed in hexagonal axes)", "about": "These values are gathered from the members' own records, and the series may have further members that aren't given here. A pair of members is compared in the methods that have both. The methods disagree on it if two put it in opposite orders, each by more than any stated margin, and it's otherwise too close to tell if one is within that margin. Signs are counted likewise. A percentage is null where the mean size is within the margin. Agreement between methods doesn't show that they're right.", "quantities": [{"quantity": "the threshold displacement energy for any lasting damage, in eV", "methods_and_checks": ["Molecular dynamics in r²SCAN, in VASP, from rest, in cells of about 140 to 200 atoms. The damage may be among any of the crystal's elements, and not only the struck one. In oxides this method missed its check against measurements. It sets r²SCAN's least threshold for a vacancy and an interstitial, over 10 to 16 directions, against one study's least threshold for each atom, as measured by irradiation with electrons: Al in Al2O3, 16.4 against 18 eV (−9%, Radiation Effects 74, 181 (1983)); O in Al2O3, 21.6 against 76 eV (−72%, Radiation Effects 74, 181 (1983)); O in MgO, 19.7 against 49 eV (−60%, J. Chem. Phys. 90, 807 (1989)). Other measurements for O in Al2O3 run from 40 to 90 eV. The median error is 60%, against a pass mark of 25%. Of the 3 pairs whose measured values differ by a factor of 1.5 or more, 3 are in the right order, against a mark of 80%, and the error in their log ratios is 81% of those ratios' size, against a mark of 50%. That is 3 of the 6 atoms that were planned, and the rest were left out for their cost and their little use in chips. Our damage may be among any element and has to last only a picosecond or less, whereas a measurement is put down to one element, and sees only defects that last far longer. The cause of the miss isn't known. These lowest pairs were each run for 0.5 ps at about 280 K and at 890 K. That of O in Al2O3 healed in one of its two runs, but the next lowest, at 23.7 eV, lasted, as did the other two."], "members": [{"member": "about 3° off [0 0 0 1], 68° from pointing at a bonded neighbour", "r²SCAN": 13.7}, {"member": "about 3° off [0 0 0 −1], 45° from pointing at a bonded neighbour", "note": "In this direction the damage was watched three times as long as in others, since that of one kick had healed, or seemed to change, after the usual time. At 20.6 eV a site of O is left over, but counts as switched bonds since nearly every atom keeps its usual number of neighbours, so the threshold for a vacancy may rest on our rule for an empty site.", "r²SCAN": 19.7}, {"member": "about 3° off [1 1 −2 0], 22° from pointing at a bonded neighbour", "r²SCAN": 37.4}, {"member": "about 3° off [1 0 −1 0], 28° from pointing at a bonded neighbour", "r²SCAN": 34.2}, {"member": "about 3° off the line of one of its bonds, towards that neighbour, 3° from pointing at a bonded neighbour", "note": "At 46.9 eV a O–Si distance fell to 0.97 Å, where these PAW files put two free atoms' energy 2.6 eV (5% of the kick) under that with all electrons. At 51.4 eV a O–Si distance fell to 0.95 Å, where these PAW files put two free atoms' energy 3.1 eV (6% of the kick) under that with all electrons.", "r²SCAN": 49.1}, {"member": "about 3° off the line of one of its bonds, away from that neighbour, 43° from pointing at a bonded neighbour", "note": "In this direction the damage was watched three times as long as in others, since that of one kick had healed, or seemed to change, after the usual time.", "r²SCAN": 19.7}, {"member": "random direction 1, along [1 −0.75 −0.25 0.2], 66° from pointing at a bonded neighbour", "note": "At 15.7 eV the total energy drifted by +0.5 eV, or 3% of the kick. At 17.2 eV the total energy drifted by +0.5 eV, or 3% of the kick.", "r²SCAN": 16.4}, {"member": "random direction 2, along [0.1 0.09 −0.19 1], 54° from pointing at a bonded neighbour", "r²SCAN": 15.0}, {"member": "random direction 3, along [−0.37 −0.63 1 −0.83], 23° from pointing at a bonded neighbour", "note": "The damage at 35.7 eV lies in a narrow window, since the next stronger kick that was tried, 39.1 eV, left none.", "r²SCAN": 34.2}, {"member": "random direction 4, along [0.45 0.55 −1 −0.62], 48° from pointing at a bonded neighbour", "r²SCAN": 21.6}, {"member": "random direction 5, along [−0.02 0.02 0.01 −1], 43° from pointing at a bonded neighbour", "r²SCAN": 21.6}, {"member": "random direction 6, along [−0.78 1 −0.22 −0.16], 89° from pointing at a bonded neighbour", "r²SCAN": 12.5}]}, {"quantity": "the threshold displacement energy for a vacancy and an interstitial, in eV", "methods_and_checks": ["Molecular dynamics in r²SCAN, in VASP, from rest, in cells of about 140 to 200 atoms. The damage may be among any of the crystal's elements, and not only the struck one. In oxides this method missed its check against measurements. It sets r²SCAN's least threshold for a vacancy and an interstitial, over 10 to 16 directions, against one study's least threshold for each atom, as measured by irradiation with electrons: Al in Al2O3, 16.4 against 18 eV (−9%, Radiation Effects 74, 181 (1983)); O in Al2O3, 21.6 against 76 eV (−72%, Radiation Effects 74, 181 (1983)); O in MgO, 19.7 against 49 eV (−60%, J. Chem. Phys. 90, 807 (1989)). Other measurements for O in Al2O3 run from 40 to 90 eV. The median error is 60%, against a pass mark of 25%. Of the 3 pairs whose measured values differ by a factor of 1.5 or more, 3 are in the right order, against a mark of 80%, and the error in their log ratios is 81% of those ratios' size, against a mark of 50%. That is 3 of the 6 atoms that were planned, and the rest were left out for their cost and their little use in chips. Our damage may be among any element and has to last only a picosecond or less, whereas a measurement is put down to one element, and sees only defects that last far longer. The cause of the miss isn't known. These lowest pairs were each run for 0.5 ps at about 280 K and at 890 K. That of O in Al2O3 healed in one of its two runs, but the next lowest, at 23.7 eV, lasted, as did the other two."], "members": [{"member": "about 3° off [0 0 0 1], 68° from pointing at a bonded neighbour", "r²SCAN": 13.7}, {"member": "about 3° off [0 0 0 −1], 45° from pointing at a bonded neighbour", "note": "In this direction the damage was watched three times as long as in others, since that of one kick had healed, or seemed to change, after the usual time. At 20.6 eV a site of O is left over, but counts as switched bonds since nearly every atom keeps its usual number of neighbours, so the threshold for a vacancy may rest on our rule for an empty site.", "r²SCAN": 21.6}, {"member": "about 3° off [1 1 −2 0], 22° from pointing at a bonded neighbour", "r²SCAN": 41.0}, {"member": "about 3° off [1 0 −1 0], 28° from pointing at a bonded neighbour", "r²SCAN": 37.4}, {"member": "about 3° off the line of one of its bonds, towards that neighbour, 3° from pointing at a bonded neighbour", "note": "At 46.9 eV a O–Si distance fell to 0.97 Å, where these PAW files put two free atoms' energy 2.6 eV (5% of the kick) under that with all electrons. At 51.4 eV a O–Si distance fell to 0.95 Å, where these PAW files put two free atoms' energy 3.1 eV (6% of the kick) under that with all electrons.", "r²SCAN": 49.1}, {"member": "about 3° off the line of one of its bonds, away from that neighbour, 43° from pointing at a bonded neighbour", "note": "In this direction the damage was watched three times as long as in others, since that of one kick had healed, or seemed to change, after the usual time.", "r²SCAN": 19.7}, {"member": "random direction 1, along [1 −0.75 −0.25 0.2], 66° from pointing at a bonded neighbour", "note": "At 15.7 eV the total energy drifted by +0.5 eV, or 3% of the kick. At 17.2 eV the total energy drifted by +0.5 eV, or 3% of the kick.", "r²SCAN": 16.4}, {"member": "random direction 2, along [0.1 0.09 −0.19 1], 54° from pointing at a bonded neighbour", "r²SCAN": 15.0}, {"member": "random direction 3, along [−0.37 −0.63 1 −0.83], 23° from pointing at a bonded neighbour", "note": "The damage at 35.7 eV lies in a narrow window, since the next stronger kick that was tried, 39.1 eV, left none.", "r²SCAN": 41.0}, {"member": "random direction 4, along [0.45 0.55 −1 −0.62], 48° from pointing at a bonded neighbour", "r²SCAN": 21.6}, {"member": "random direction 5, along [−0.02 0.02 0.01 −1], 43° from pointing at a bonded neighbour", "r²SCAN": 21.6}, {"member": "random direction 6, along [−0.78 1 −0.22 −0.16], 89° from pointing at a bonded neighbour", "r²SCAN": 12.5}]}, {"quantity": "the energy stored in the relaxed damage that the weakest damaging kick leaves, in eV", "methods_and_checks": ["Single points in VASP, without spin, on the damage that r²SCAN's molecular dynamics left, relaxed in r²SCAN. The members' damage may be of different kinds. These energies haven't been checked against measurements."], "members": [{"member": "about 3° off [0 0 0 1], 68° from pointing at a bonded neighbour", "r²SCAN": 7.82, "PBEsol": 7.6, "RPBE": 7.67, "HSE06": 8.1}, {"member": "about 3° off [0 0 0 −1], 45° from pointing at a bonded neighbour", "note": "In this direction the damage was watched three times as long as in others, since that of one kick had healed, or seemed to change, after the usual time. At 20.6 eV a site of O is left over, but counts as switched bonds since nearly every atom keeps its usual number of neighbours, so the threshold for a vacancy may rest on our rule for an empty site.", "r²SCAN": 5.85, "PBEsol": 5.61, "RPBE": 6.27, "HSE06": 6.4}, {"member": "about 3° off [1 1 −2 0], 22° from pointing at a bonded neighbour", "r²SCAN": 5.89, "PBEsol": 5.73, "RPBE": 5.98, "HSE06": 6.3}, {"member": "about 3° off [1 0 −1 0], 28° from pointing at a bonded neighbour", "r²SCAN": 5.16, "PBEsol": 5.12, "RPBE": 5.59, "HSE06": 5.62}, {"member": "about 3° off the line of one of its bonds, towards that neighbour, 3° from pointing at a bonded neighbour", "note": "At 46.9 eV a O–Si distance fell to 0.97 Å, where these PAW files put two free atoms' energy 2.6 eV (5% of the kick) under that with all electrons. At 51.4 eV a O–Si distance fell to 0.95 Å, where these PAW files put two free atoms' energy 3.1 eV (6% of the kick) under that with all electrons.", "r²SCAN": 18.82, "PBEsol": 17.74, "RPBE": 18.74, "HSE06": 19.19}, {"member": "about 3° off the line of one of its bonds, away from that neighbour, 43° from pointing at a bonded neighbour", "note": "In this direction the damage was watched three times as long as in others, since that of one kick had healed, or seemed to change, after the usual time.", "r²SCAN": 7.69, "PBEsol": 7.55, "RPBE": 7.61, "HSE06": 8.08}, {"member": "random direction 1, along [1 −0.75 −0.25 0.2], 66° from pointing at a bonded neighbour", "note": "At 15.7 eV the total energy drifted by +0.5 eV, or 3% of the kick. At 17.2 eV the total energy drifted by +0.5 eV, or 3% of the kick.", "r²SCAN": 7.56, "PBEsol": 7.36, "RPBE": 7.37, "HSE06": 7.92}, {"member": "random direction 2, along [0.1 0.09 −0.19 1], 54° from pointing at a bonded neighbour", "r²SCAN": 7.83, "PBEsol": 7.57, "RPBE": 7.64, "HSE06": 8.07}, {"member": "random direction 3, along [−0.37 −0.63 1 −0.83], 23° from pointing at a bonded neighbour", "note": "The damage at 35.7 eV lies in a narrow window, since the next stronger kick that was tried, 39.1 eV, left none.", "r²SCAN": 4.89, "PBEsol": 4.96, "RPBE": 5.16, "HSE06": 5.41}, {"member": "random direction 4, along [0.45 0.55 −1 −0.62], 48° from pointing at a bonded neighbour", "r²SCAN": 7.48, "PBEsol": 7.32, "RPBE": 7.34, "HSE06": 7.85}, {"member": "random direction 5, along [−0.02 0.02 0.01 −1], 43° from pointing at a bonded neighbour", "r²SCAN": 9.24, "PBEsol": 8.73, "RPBE": 9.17, "HSE06": 9.7}, {"member": "random direction 6, along [−0.78 1 −0.22 −0.16], 89° from pointing at a bonded neighbour", "r²SCAN": 7.59, "PBEsol": 7.45, "RPBE": 7.5, "HSE06": 8.0}], "agreement": {"margin": 0.2, "all methods": {"on_each_member's_sign": {"agree": 12, "disagree": 0}, "on_each_pair's_order": {"agree": 52, "disagree": 0, "too_close_to_tell": 14}}, "PBEsol against r²SCAN": {"on_each_member's_sign": {"agree": 12, "disagree": 0}, "on_each_pair's_order": {"agree": 54, "disagree": 0, "too_close_to_tell": 12}, "mean_difference": -0.257, "mean_absolute_difference_as_percent_of_the_mean_size": 3.4, "mean_absolute_difference_in_changes_between_members_as_percent_of_their_mean_size": 8.6}, "RPBE against r²SCAN": {"on_each_member's_sign": {"agree": 12, "disagree": 0}, "on_each_pair's_order": {"agree": 55, "disagree": 0, "too_close_to_tell": 11}, "mean_difference": 0.0183, "mean_absolute_difference_as_percent_of_the_mean_size": 2.3, "mean_absolute_difference_in_changes_between_members_as_percent_of_their_mean_size": 7.7}, "HSE06 against r²SCAN": {"on_each_member's_sign": {"agree": 12, "disagree": 0}, "on_each_pair's_order": {"agree": 53, "disagree": 0, "too_close_to_tell": 13}, "mean_difference": 0.402, "mean_absolute_difference_as_percent_of_the_mean_size": 5.0, "mean_absolute_difference_in_changes_between_members_as_percent_of_their_mean_size": 3.2}}}]}